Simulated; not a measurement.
{"formula": "ZrCo4Sn", "space_group": "F-43m", "property": "optical response and colour of a metal", "method": {"name": "r²SCAN", "program": "dft", "known_error": "In our tests on 21 metals, its reflectance near 633 nm missed the measured one by 4 percentage points in the median, but by 19 to 28 in copper, TiN and AuAl₂, and in an earlier test by 38 in VN."}, "notes": ["The spectrum is that of independent particles, without local fields or spin–orbit coupling. The free electrons' damping isn't calculated, but taken as 0.1 eV. The transitions between bands are smeared by 0.1 eV, and their lifetimes, which would smooth peaks and dips, are left out.", "A reflectance is a flat surface's at normal incidence, and the colour is that of its mirror reflection in daylight. They and ε are means over polarisations. The film is free-standing and has that mean ε, and the sunlight is AM1.5G. The sphere is far smaller than the wavelength, and a value for a range is a mean over photon energy.", "These are the figures of the magnetic order that is given, and can change much with that order. The plasma energy and colour can be far off if the moments are false.", "The lowest plasmon is taken as the first energy at which ε₁ rises through zero with an ε₂ under 2, or under 5 if that zero is sharp. The strongest peak of energy loss can lie far higher. Over 8 eV ε₁ often grazes zero, so the plasmon can be many eV wide, and another zero could have counted. Its energy hasn't been tested against measurement.", "The remaining notes are on the crystal's structure and ground state.", "r²SCAN puts the magnetic metals Cr, Fe and Co too low in energy beside many of their compounds, so one that has been made can seem unstable, most of all where that element is among its competing phases.", "r²SCAN can give a metal moments that are too large, or that the real one lacks, and can choose the wrong order."], "values": {"unscreened_plasma_energy_of_free_electrons_eV": 2.0, "lowest_plasmon_eV": 16.04, "interband_onset_eV": null, "reflectance_percent": {"450 nm": 55, "550 nm": 60, "633 nm": 64, "650 nm": 65}, "permittivity_at_633_nm": {"ε1": -4.9, "ε2": 34}, "interband_ε2": {"0.5 eV": 39, "0.75 eV": 34, "1 eV": 50, "1.25 eV": 45, "1.5 eV": 43, "2 eV": 32, "3 eV": 17, "5 eV": 9.2}, "plasmonic_quality_−ε1/ε2_at_633_nm": 0.14, "colour_CIELAB": {"L*": 82, "a*": 3, "b*": 4, "C*": 5}, "sunlight_absorbed_by_an_opaque_piece_percent": 40, "daylight_through_a_10_nm_film_percent": 17, "absorption_of_a_small_sphere_in_water_um2_per_um3": {"400 to 700 nm": 12, "700 to 1350 nm": 2.9}, "mean_interband_ε2_from_800_to_2500_nm": 43}, "structure": {"cell": {"a": 6.939}, "sites": [["Zr", "4a", 0, 0, 0], ["Co", "16e", 0.6265, 0.6265, 0.6265], ["Sn", "4c", 0.25, 0.25, 0.25]], "relaxed_in": "r²SCAN", "starting_structure": "a calculated one from the Alexandria database"}, "ground_state": {"method": "r²SCAN", "program": "dft", "energy_above_hull_meV_per_atom": 103, "magnetic_order": "ferromagnetic"}, "notes_on_the_results": {"notes": ["The mean ε₁ first rises through zero at 0.27 eV, but with an ε₂ of 67 that is too damped to count as a plasmon. The lowest zero that is sharp, or has little loss, is the plasmon at 16.04 eV.", "Up to 8 eV, the mean ε₂ of the transitions between bands has a local peak of 49 at 1.0 eV. It is already over 1 at 0.3 eV, the lowest energy that is looked at, so no onset is given. A clear window, in which it stays under 1 just above the plasmon, is looked for only where the plasmon lies under 5 eV.", "The absorption of a small sphere of it in water has no strong, clear peak between 0.5 and 5 eV, but rises to 58 μm² per μm³ by 5 eV. The sphere's plasmon needs ε₁ near −3.5 and a small ε₂."]}, "run_times": {"this_property": ["r²SCAN single point with independent-particle optics (6 atoms, 1,024 k-points, 104 bands, k·p interpolation between the k-points, spin-polarised): 2.1 min on 4 vCPUs (Intel Xeon)."]}}